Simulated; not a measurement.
{"formula": "HfTaC2", "space_group": "P4/mmm", "property": "surface energy and work function", "of": {"face": "(1 1 0)", "termination": "HfTaC2, with HfTaC2 at 2.28 Å beneath it as cut"}, "method": {"name": "r²SCAN on a slab", "program": "dft", "known_error": "In our r²SCAN tests, work functions were 0.2 eV too low on average and up to 0.7 (37 faces of 16 crystals), and five elements' mean surface energies within 21% of measurement; compounds' are untested."}, "notes": ["The surface stress is rough: in our test on one face of a metal, it went from 0.8 to 1.9 N/m with the mesh and the thickness.", "The slab is bare and stoichiometric. A learned potential (PET-OMat) chose its cut and starting positions, from which r²SCAN relaxed it. A reconstruction may have been missed, and no other thickness was tried.", "The values leave out spin–orbit coupling."], "values": {"surface_energy_J_per_m2": 1.65, "work_function_eV": 3.42, "tensile_surface_stress_averaged_over_directions_N_per_m": 3.8, "outer_atoms_move_out_from_slab_middle_A": {"Hf": -0.04, "Ta": -0.18, "C": 0.01}}, "structure": {"cell": {"a": 3.216, "c": 4.529}, "sites": [["Hf", "1a", 0, 0, 0], ["Ta", "1d", 0.5, 0.5, 0.5], ["C", "1b", 0, 0, 0.5], ["C", "1c", 0.5, 0.5, 0]], "relaxed_in": "r²SCAN", "starting_structure": "a calculated one from the Open Quantum Materials Database", "slab": {"atoms": 28, "thickness_A": 15.9, "surface_cell": {"a": 4.53, "b": 4.55, "gamma": 90.0}}}, "ground_state": {"method": "r²SCAN", "program": "dft", "energy_above_hull_meV_per_atom": 27, "magnetic_order": "none"}, "notes_on_the_results": {"notes": ["The cut breaks 19.4 Hf–Ta (3.21 Å), 9.7 Hf–C (2.27 Å), 9.7 Hf–Hf (3.22 Å), 9.7 Ta–C (2.27 Å) and 9.7 Ta–Ta (3.22 Å) bonds per nm², for the two new faces together.", "The remaining notes are on the crystal's structure and ground state.", "The crystal lies 27 meV per atom above another structure of this formula, one from the Materials Project in space group R-3m."]}, "run_times": {"this_property": ["The learned potential PET-OMat, first guess at the structure, which DFT may not use (4 atoms): 7 s on 4 vCPUs (Intel Xeon).", "The learned potential PET-OMat, screening and relaxations of candidate slabs, 3 runs (at most 112 atoms): from 23 s (1 face) to 76 s (13 faces) on 16 vCPUs (Intel Xeon), summing to 2.1 min.", "r²SCAN relaxation in a fixed cell, 4 runs (cell with vacuum): from 13 s (12 atoms, 144 k-points, 5 steps) to 41 s (40 atoms, 48 k-points, 5 steps) on 16 vCPUs (AMD EPYC), summing to 1.9 min.", "r²SCAN single point, 4 runs: from 12 s (8 atoms, 2,268 k-points) to 45 s (40 atoms, 108 k-points, cell with vacuum) on 16 vCPUs (AMD EPYC), summing to 2.2 min.", "r²SCAN single point, 3 runs: from 14 s (4 atoms, 4,335 k-points) to 38 s (4 atoms, 4,176 k-points) on 4 vCPUs (AMD EPYC), summing to 83 s.", "Together these used 1.8 vCPU-hours.", "These runs were for 4 cuts of its faces together."]}}